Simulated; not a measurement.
{"formula": "GeSe2", "space_group": "I-42d", "property": "a dopant's or impurity's charge states, levels and formation energy", "of": {"defect": "O on Se's site"}, "series": ["Guests on Se's site in GeSe2 (I-42d)", "O on Se's site in different crystals"], "results": {"r²SCAN+rVV10": {"method": {"name": "r²SCAN+rVV10 supercell at one k-point, searched from several starting structures in PBEsol, corrected for its size, and set against HSE06's band edges, with the energies of the states that are stable or nearly so from a larger supercell of 96 atoms", "program": "VASP 6.6.1 for the supercells and the alignment of the band edges, and our DFT code for the host's permittivities, gap in HSE06 and competing phases, with our own scripts for the search, the relaxations and the size correction", "known_error": "As it's run here, against 16 measured levels of s and p elements on a site (12 in Si or Ge), this method was 0.09 eV off on average, or 7% of the gap (34% at worst), where guessing mid-gap is 31% off. That passed our mark. It gave no value for 2 more. The tests of the method as it's run here weren't blind: the calculation, and our rules for which values count, were refined after results on those cases had been seen, though nothing was fitted to them. Formation energies were checked only for 8 interstitial 3d metals in Si, and were 0.43 eV (16%) from measured ones on average, and mostly too low.", "formation_energies": "They are VASP's, all raised by 0.04 eV, which is our DFT code's difference from it on single points at a charge of 0, each with its own elements. That is because VASP's PAW files here are lighter."}, "values": {"host_band_gap_in_HSE06_eV": 2.38, "stable_charges": [0, -2], "further_charges_may_be_stable": true, "transition_levels": [{"charges": "0/-2", "above_valence_band_eV": 2.07, "below_conduction_band_eV": 0.3}], "formation_energy_with_fermi_level_at_valence_band_top_eV": {"+1": 0.99, "-1": 3.33, "-2": 4.89}, "growth_for_these_energies": {"favours_the_defect": "most", "chemical_potentials_from_elements_at_0_K_eV": {"O": -2.82, "Se": -0.42}, "in_equilibrium_with": ["solid GeO₂ from the Materials Project"]}}, "bader_charges": {"method": "Bader's partition of r²SCAN+rVV10's density in our DFT code, on VASP's structures and spins, in units of e. They are usually much smaller than formal charges.", "by_the_cell's_charge": {"0": {"guest": -1.23, "atom_that_it_replaces": -0.5, "nearest_neighbours": [{"element": "Ge", "count": 2, "mean_charge": 1.38, "in_the_perfect_crystal": 1.01}]}, "−2": {"guest": -1.23, "atom_that_it_replaces": -0.5, "nearest_neighbours": [{"element": "Ge", "count": 2, "mean_charge": 1.34, "in_the_perfect_crystal": 1.01}]}}}, "second_code": {"method": "Our DFT code repeated the stable states in r²SCAN+rVV10 as single points on VASP's structures and spins, with its own PAW files and its own energies of the elements. It then searched each for a lower electronic state, with the spin free and the atoms held. The structures, the band edges, any change in a larger supercell and any hydrogen-like estimate are taken from the first calculation, so those aren't checked.", "levels_above_valence_band": {"(0/−2)": {"VASP_eV": 2.07, "dft_eV": 2.08, "difference_as_percent_of_the_gap": 0.3}}, "formation_energy_from_the_elements_in_mid_gap": {"VASP_eV": -1.69, "dft_eV": -1.65, "difference_as_percent": 2.4}, "search_by_charge": {"0": "It found no state more than 0.05 eV lower.", "−2": "It found no state more than 0.05 eV lower."}}}, "HSE06": {"method": {"name": "HSE06 supercell at one k-point, with the atoms relaxed from where r²SCAN+rVV10 left them after a search in PBEsol, and corrected for its size, with r²SCAN+rVV10's changes of energy in a larger supercell of 96 atoms", "program": "Our DFT code, after the semilocal runs in VASP 6.6.1, with our own scripts for the search, the relaxations and the size correction", "known_error": "As it's run here, against 18 measured levels of s and p elements on a site (13 in Si or Ge), this method was 0.08 eV off on average, or 9% of the gap (36% at worst), and mostly too high, where guessing mid-gap is 32% off. That passed our mark. The tests of the method as it's run here weren't blind: the calculation, and our rules for which values count, were refined after results on those cases had been seen, though nothing was fitted to them."}, "values": {"host_band_gap_eV": 2.44, "stable_charges": [0, -2], "further_charges_may_be_stable": true, "transition_levels": [{"charges": "0/-2", "above_valence_band_eV": 2.26, "below_conduction_band_eV": 0.18}]}}, "DD-RSH-CAM": {"method": {"name": "DD-RSH-CAM supercell at one k-point, with the atoms relaxed from where r²SCAN+rVV10 left them after a search in PBEsol, and corrected for its size, with r²SCAN+rVV10's changes of energy in a larger supercell of 96 atoms", "program": "Our DFT code, after the semilocal runs in VASP 6.6.1, with our own scripts for the search, the relaxations and the size correction", "known_error": "As it's run here, against 16 measured levels of s and p elements on a site (13 in Si or Ge), this method was 0.10 eV off on average, or 10% of the gap (42% at worst), and mostly too high, where guessing mid-gap is 31% off. That passed our mark. It gave no value for 2 more. The tests of the method as it's run here weren't blind: the calculation, and our rules for which values count, were refined after results on those cases had been seen, though nothing was fitted to them."}, "values": {"host_band_gap_eV": 2.85, "stable_charges": [0, -2], "further_charges_may_be_stable": true, "transition_levels": [{"charges": "0/-2", "above_valence_band_eV": 2.54, "below_conduction_band_eV": 0.31}]}}}, "formation_energy_from_the_elements_in_mid_gap": {"about": "The guest comes from its element at 0 K, and any atom that it replaces returns to its own, so no compound limits their chemical potentials. The Fermi level is in the middle of HSE06's gap, and each method has its own lowest charge there. The elements have r²SCAN's structures and magnetic orders in each method, but for weak moments and moves worth under 0.05 eV, and any change that r²SCAN found in a larger supercell is added in each. Unless it's noted otherwise, the r²SCAN and rev-vdW-DF2 values are VASP's, shifted by our DFT code's difference from it on single points in r²SCAN. The HSE06 value comes from the same code and supercells as its levels, with no dispersion forces. The rev-vdW-DF2 value comes from single points in VASP on r²SCAN's structures and spins, at each charge within 0.5 eV of the lowest in r²SCAN. HSE06's and rev-vdW-DF2's formation energies haven't been checked against measurements.", "r²SCAN+rVV10": {"program": "VASP, shifted towards our DFT code", "charge": 0, "energy_eV": -1.65}, "HSE06": {"program": "our DFT code", "charge": 0, "energy_eV": -1.62, "by_charge_with_fermi_level_at_valence_band_top_eV": {"0": -1.62, "−2": 2.9}}, "rev-vdW-DF2": {"program": "VASP, shifted towards our DFT code", "charge": 0, "energy_eV": -1.63}, "agreement": {"on_the_sign": "they agree", "spread_eV": 0.03, "spread_as_percent_of_the_mean_size": 2}}, "explaining_quantities": {"about": "These are for the first supercell, and the charges that came out stable, except those whose energy is only an estimate. Each functional relaxes from the last one's structure, and stops once it's predicted to gain under 8 meV more (16 in r²SCAN, after its first step), so distances may be a few hundredths of an Å off its own minimum, or still the last one's. One k-point can split bonds that should be equal, by as much as 6% for a soft centre in a narrow gap, and so a splitting of that size doesn't show a real distortion. A guest's move off its site may be false too. Orbitals are Kohn–Sham ones at the supercell's one k-point, which misses the band edges, and count from that functional's own valence-band top with no correction for the cell's charge, so they aren't transition levels. The nearest atoms needn't all be bonded.", "host_band_edges_on_r²SCAN+rVV10's_structure_with_the_mean_potentials_aligned": {"r²SCAN+rVV10": {"valence_band_top_eV": 0.0, "conduction_band_bottom_eV": 1.8}, "HSE06": {"valence_band_top_eV": -0.28, "conduction_band_bottom_eV": 2.09}}, "host_static_permittivity_in_r²SCAN_principal_values": [9.4, 9.4, 10.5], "r²SCAN+rVV10": {"moments_and_shares": "within VASP's atomic spheres", "nearest_atoms_of_the_replaced_atom_Å": {"Ge": [2.37, 2.37]}, "by_charge": {"0": {"nearest_atoms_Å": {"Ge": [1.81, 1.81]}, "guest_off_its_site_Å": 0.74, "largest_move_of_a_host_atom_Å": 0.34, "the_cell's_moment_μB": 0, "highest_filled_orbital": {"eV": -0.16, "percent_on_the_guest": 0}, "lowest_empty_orbital": {"eV": 2.08, "percent_on_the_guest": 0}}, "-2": {"nearest_atoms_Å": {"Ge": [1.81, 1.82]}, "guest_off_its_site_Å": 0.72, "largest_move_of_a_host_atom_Å": 0.57, "the_cell's_moment_μB": 0, "highest_filled_orbital": {"eV": 0.6, "percent_on_the_guest": 0}, "lowest_empty_orbital": {"eV": 1.92, "percent_on_the_guest": 0}}}}, "HSE06": {"moments_and_shares": "Hirshfeld's and Voronoi's, in our DFT code", "nearest_atoms_of_the_replaced_atom_Å": {"Ge": [2.36, 2.36]}, "by_charge": {"0": {"nearest_atoms_Å": {"Ge": [1.79, 1.8]}, "largest_move_of_a_host_atom_Å": 0.34, "the_cell's_moment_μB": 0, "highest_filled_orbital": {"eV": -0.19, "percent_on_the_guest": 0}, "lowest_empty_orbital": {"eV": 2.75, "percent_on_the_guest": 0}}, "-2": {"nearest_atoms_Å": {"Ge": [1.79, 1.8]}, "guest_off_its_site_Å": 0.72, "largest_move_of_a_host_atom_Å": 0.62, "the_cell's_moment_μB": 0, "highest_filled_orbital": {"eV": 0.82, "percent_on_the_guest": 0}, "lowest_empty_orbital": {"eV": 2.47, "percent_on_the_guest": 0}}}}, "DD-RSH-CAM": {"moments_and_shares": "Hirshfeld's and Voronoi's, in our DFT code", "nearest_atoms_of_the_replaced_atom_Å": {"Ge": [2.36, 2.36]}, "by_charge": {"0": {"nearest_atoms_Å": {"Ge": [1.77, 1.77]}, "guest_off_its_site_Å": 0.8, "largest_move_of_a_host_atom_Å": 0.35, "the_cell's_moment_μB": 0, "highest_filled_orbital": {"eV": -0.19, "percent_on_the_guest": 0}, "lowest_empty_orbital": {"eV": 3.18, "percent_on_the_guest": 0}}, "-2": {"nearest_atoms_Å": {"Ge": [1.76, 1.77]}, "guest_off_its_site_Å": 0.76, "largest_move_of_a_host_atom_Å": 0.66, "the_cell's_moment_μB": 0, "highest_filled_orbital": {"eV": 0.94, "percent_on_the_guest": 0}, "lowest_empty_orbital": {"eV": 2.91, "percent_on_the_guest": 0}}}}}, "structure": {"host": {"relaxed_in": "r²SCAN+rVV10", "relaxed_by": "our DFT code", "cell": {"a": 5.793, "c": 9.642}, "sites": [["Ge", "4a", 0, 0, 0], ["Se", "8d", 0.2477, 0.25, 0.125]], "starting_structure": "a calculated one from the Materials Project"}, "defect_in_r²SCAN+rVV10": {"supercell_vectors_Å": [[-11.586, 0.0, 0.0], [0.0, -11.586, 0.0], [-5.793, -5.793, 9.642]], "the_16_nearest_atoms_from_the_guest_by_charge_Å": {"0": [["Ge", -0.77, -1.24, -1.08], ["Ge", -0.76, 1.26, 1.06], ["Se", -2.19, -0.03, 2.45], ["Se", -2.2, 0.06, -2.46], ["Se", 0.79, -2.65, -2.16], ["Se", 0.8, 2.68, 2.14], ["Se", -2.14, 2.83, -0.05], ["Se", -2.16, -2.83, 0.02], ["Se", 0.75, -2.87, 2.38], ["Se", 0.75, 2.89, -2.39], ["Ge", 2.2, 1.38, 3.56], ["Ge", 2.2, -1.36, -3.57], ["Se", 3.7, 0.06, -2.41], ["Se", 3.71, -0.05, 2.42], ["Ge", -0.71, -4.3, 1.19], ["Ge", -0.71, 4.33, -1.21]], "-2": [["Ge", -0.82, 1.26, 1.01], ["Ge", -0.74, -1.05, -1.29], ["Se", -2.26, -0.09, 2.32], ["Se", -1.85, 0.39, -2.74], ["Se", 0.71, 2.73, 2.05], ["Se", -2.18, -2.75, -0.34], ["Se", 0.75, -2.59, -2.34], ["Se", 0.68, -2.94, 2.06], ["Se", -2.29, 2.86, 0.03], ["Se", 0.35, 2.55, -2.64], ["Se", 3.55, -0.05, 1.99], ["Ge", 2.25, 1.44, 3.34], ["Ge", -0.87, 4.11, -1.39], ["Ge", -0.77, -4.32, 0.81], ["Se", 3.64, -0.02, -2.61], ["Se", 0.76, -0.04, 4.46]]}}}, "notes": {"on all the methods": ["Charges from +2 to −2 were calculated, in a supercell of 48 atoms whose images lie 11.6 Å apart. There, at one mean-value k-point, away from Γ, VASP relaxed 50 defect structures with PBEsol, and then, with r²SCAN+rVV10, the best at each charge that the defect held. A relaxation stops, often at its first step in the second functional, once it is predicted to gain under 4 meV more in the first or 8 meV in the second (16 after its first step), and that gain is counted. One that runs out of steps may have up to 50 meV left. The size correction (after Kumagai and Oba) uses a static permittivity of 9.4 to 10.5 by axis. Of the structures in PBEsol, 28 began from random distortions, at charges of +1, 0 and −2, and two of these came to no usable end. Where PBEsol left other forms near the best there, the lowest few were relaxed in r²SCAN+rVV10 too. That stage, with its finds carried to nearby charges, lowered the first supercell's own state by 0.20 eV at −2.", "An electron that might trap itself beside it wasn't sought.", "Only the nearest neighbours are listed, so longer bonds may be left out.", "Every value leaves out spin–orbit coupling, which in r²SCAN+rVV10 narrows the host's gap by 0.06 eV (4%).", "The host was relaxed with its symmetry kept. On a coarser k-mesh that both codes took, VASP's gap with the supercell's PAW files differs from our DFT code's in HSE06 by +0.000 eV (+0.0%), and in DD-RSH-CAM by −0.019 eV (−0.7%).", "DD-RSH-CAM's share of exact exchange comes from the electronic permittivity in r²SCAN, and wasn't made self-consistent. Fitted to the screening in the random-phase approximation on r²SCAN's bands, its inverse range is 1.19 Å⁻¹.", "The search can still miss a lower structure. In 91 settled defects of a random sample, twelve further random starting structures at each charge that they held lowered the least energy at some Fermi level by over 0.1 eV in 11, in r²SCAN's first supercell. The median of those falls was 0.4 eV (17% of the gap), and the largest 1.9 eV. Counting unstable charges too, 27 of 424 states fell by over 0.1 eV. This record's values include no such further random structures.", "At a charge of −2, the stage with random starts replaced the search's earlier state, for a gain of under 0.5 eV. That earlier state didn't go on to any larger supercell or hybrid, where it could be the lower. ", "To scale any error here, 0.1 eV is 4.2% of this crystal's gap in HSE06. The tests and other runs of ours that the methods' notes cite mostly used earlier builds of the programs."], "on r²SCAN+rVV10": ["Aligned by the mean electrostatic potential, HSE06's valence-band top lies 0.28 eV below r²SCAN+rVV10's, and its conduction-band bottom 0.29 eV above r²SCAN+rVV10's, whose gap is 1.80 eV with the supercell's settings. Unless it is said below, a deep level stays put while those edges move, so its depth changes by that edge's shift.", "With r²SCAN+rVV10, VASP also relaxed the states that are stable or nearly so in a larger supercell, of 96 atoms whose images lie 15.1 Å apart, and corrected them likewise. That changed their energies by −0.05 eV at +1, −0.03 eV at 0, −0.07 eV at −1 and +0.09 eV at −2. The results include those changes, while the structures are the first cell's. Any other charge takes the change of the nearest one that was repeated. Counting from the valence-band top, the first cell alone gave (0/−2) at 2.01 eV.", "The level (0/−2) takes more than one electron at once (negative U), and there the charge −1 lies 0.51 eV higher. No positive state was found to be stable in the gap (though the crossing (+1/0) lies only 0.23 eV inside the valence band).", "At a charge of 0, it has 2 Ge at 1.81 Å, where Se had 2 Ge at 2.37 Å, and lies 0.7 Å off the site. At a charge of −2, it has 2 Ge at 1.81 Å, where Se had 2 Ge at 2.37 Å, and lies 0.7 Å off the site.", "The search stops at a charge of −2, though the defect may have room for more electrons. So a level may be missing, and the formation energy too high where the Fermi level is high.", "O₂ is taken as no richer than at 1000 K and 1 bar, and all else is at 0 K.", "At a charge of +1, where it isn't stable, the last carriers may be the band's own, which only so small a cell holds near the defect. By this method, the last two electrons at a charge of −2 leave the spin as it was, and this O's bonds about as long. So they may be a pair that the perfect crystal would trap too, which wasn't calculated, and that charge may not be the defect's own.", "The chemical potentials rest on energies at 0 K in r²SCAN+rVV10, by our DFT code, of the elements, the host and any competing phases, each relaxed within its symmetry and searched for lower magnetic states in small cells. Those phases were picked from lists of known and predicted crystals by earlier calculations and learned potentials' estimates, so one may have been missed. Unmeasured cells that seem to be only the host with a little of the guest weren't counted.", "The formation energy depends only on the difference between the two chemical potentials, and other pairs may give the same."], "on HSE06": ["Our DFT code then relaxed the perfect cell and four of the defect's structures in HSE06, on the same lattice but without dispersion forces. The perfect cell's atoms moved by up to 0.03 Å, which gained 0.05 eV, and the defect's structures were given the same moves beforehand. The valence-band top and the gap of 2.44 eV are HSE06's by our DFT code for the crystal's own cell, whose atoms were relaxed likewise, but on a k-mesh and with its symmetry kept. That widened the gap by 0.07 eV.", "At each structure's end our DFT code searched for a lower electronic state, with the net spin free. The atoms were held in that search, so it can miss a state that is lower only once they have moved. For the states that count it found none more than 0.03 eV lower.", "With r²SCAN+rVV10, VASP also relaxed the states that are stable or nearly so in a larger supercell, of 96 atoms whose images lie 15.1 Å apart, and corrected them likewise. That changed their energies by −0.05 eV at +1, −0.03 eV at 0, −0.07 eV at −1 and +0.09 eV at −2. HSE06 wasn't run in that cell, and its energies at those charges are given the same changes. Any other charge takes the change of the nearest one that was repeated.", "As the Fermi level rises through the gap, the defect's charge goes from 0 to −2. (0/−2) lies 2.26 eV above the valence-band top and 0.18 eV below the conduction-band bottom. It takes more than one electron at once (negative U), and there the charge −1 lies 0.21 eV higher. No positive state was found to be stable in the gap (though the crossing (+1/0) lies only 0.16 eV inside the valence band).", "Counting from the valence-band top, the study from r²SCAN+rVV10's energies, in HSE06's gap of 2.38 eV on r²SCAN's structure, has (0/−2) at 2.07 eV.", "At a charge of 0, it has 2 Ge at 1.80 Å, where Se had 2 Ge at 2.35 Å, and lies 0.8 Å off the site. At a charge of −2, it has 2 Ge at 1.79 Å, where Se had 2 Ge at 2.35 Å, and lies 0.7 Å off the site.", "The defect's own relaxation in HSE06 gained 0.03 eV at +1, 0.03 eV at 0, 0.08 eV at −1 and 0.04 eV at −2.", "The following capture's numbers are only for information, and aren't settled, since one of its two states isn't counted as stable. At a charge of −2 the defect can capture a hole from the valence-band top, which frees 2.05 eV. The atoms then move, by 15.1 amu^½ Å in mass-weighted distance, and give 0.65 eV to phonons, so the emission peaks at 1.40 eV. By the forces that set off that motion, the phonons' mean energy is 15 meV, and so the Huang–Rhys factor is 42. That makes the band 0.24 eV wide at half its height in the cold, and 0.44 eV at 300 K. The two states' parabolas cross 0.75 eV up, which is the classical barrier to capture without light. Any error in HSE06's gap passes into these energies. This capture is at the level (−1/−2), 2.05 eV above the valence-band top and 0.39 eV below the conduction-band bottom. That isn't among the levels above, since the state at a charge of −1 misses being stable by 0.21 eV where it comes nearest. In that state, with one unpaired electron and 59% of the atoms' spin on two Se and one Ge, it has 2 Ge at 1.79 Å, where Se had 2 Ge at 2.35 Å, and lies 0.8 Å off the site.", "That near the conduction-band bottom, and at so high a charge, (0/−2) may not lie in the gap at all, given the error of the correction for the cell's size. The search stops at a charge of −2, though the defect may have room for more electrons. So a level may be missing where the Fermi level is high.", "In the study in r²SCAN, the last two electrons at a charge of −2 leave the spin as it was, and this O's bonds about as long. So they may be a pair that the perfect crystal would trap too, which wasn't calculated, and that charge may not be the defect's own. HSE06 often makes so wide a gap too narrow, by a few tenths of an eV or, in the widest, by over 2 eV, so levels may lie further from one edge or both than is given, and one just inside the true gap may be missed."], "on DD-RSH-CAM": ["Our DFT code then relaxed the perfect cell and four of the defect's structures in DD-RSH-CAM, on the same lattice but without dispersion forces. The perfect cell's atoms moved by up to 0.02 Å, which gained 0.07 eV, and the defect's structures were given the same moves beforehand. The valence-band top and the gap of 2.85 eV are DD-RSH-CAM's by our DFT code for the crystal's own cell, whose atoms were relaxed likewise, but on a k-mesh and with its symmetry kept. That widened the gap by 0.09 eV. DD-RSH-CAM's share of exact exchange falls from 100% at short range to 14% at long range, which is the inverse of the crystal's electronic permittivity, and is half way between at 0.4 Å.", "At each structure's end our DFT code searched for a lower electronic state, with the net spin free. The atoms were held in that search, so it can miss a state that is lower only once they have moved. For the states that count it found none more than 0.03 eV lower.", "With r²SCAN+rVV10, VASP also relaxed the states that are stable or nearly so in a larger supercell, of 96 atoms whose images lie 15.1 Å apart, and corrected them likewise. That changed their energies by −0.05 eV at +1, −0.03 eV at 0, −0.07 eV at −1 and +0.09 eV at −2. DD-RSH-CAM wasn't run in that cell, and its energies at those charges are given the same changes. Any other charge takes the change of the nearest one that was repeated.", "As the Fermi level rises through the gap, the defect's charge goes from 0 to −2. (0/−2) lies 2.54 eV above the valence-band top and 0.31 eV below the conduction-band bottom. It takes more than one electron at once (negative U), and there the charge −1 lies 0.20 eV higher. No positive state was found to be stable in the gap (though the crossing (+1/0) lies only 0.01 eV inside the valence band).", "Counting from the valence-band top, the study from r²SCAN+rVV10's energies, in HSE06's gap of 2.4 eV, has (0/−2) at 2.07 eV. That puts (0/−2) 0.30 eV below HSE06's conduction-band bottom.", "At a charge of 0, it has 2 Ge at 1.77 Å, where Se had 2 Ge at 2.36 Å, and lies 0.8 Å off the site. At a charge of −2, it has 2 Ge at 1.76 Å, where Se had 2 Ge at 2.36 Å, and lies 0.8 Å off the site.", "The defect's own relaxation in DD-RSH-CAM gained 0.06 eV at +1, 0.04 eV at 0, 0.11 eV at −1 and 0.07 eV at −2.", "The following capture's numbers are only for information, and aren't settled, since one of its two states isn't counted as stable. At a charge of −2 the defect can capture a hole from the valence-band top, which frees 2.34 eV. The atoms then move, by 15.1 amu^½ Å in mass-weighted distance, and give 0.67 eV to phonons, so the emission peaks at 1.67 eV. By the forces that set off that motion, the phonons' mean energy is 16 meV, and so the Huang–Rhys factor is 43. That makes the band 0.24 eV wide at half its height in the cold, and 0.44 eV at 300 K. The two states' parabolas cross 1.0 eV up, which is the classical barrier to capture without light. Any error in DD-RSH-CAM's gap passes into these energies. This capture is at the level (−1/−2), 2.34 eV above the valence-band top and 0.51 eV below the conduction-band bottom. That isn't among the levels above, since the state at a charge of −1 misses being stable by 0.20 eV where it comes nearest. In that state, with one unpaired electron and 60% of the atoms' spin on two Se and one Ge, it has 2 Ge at 1.77 Å, where Se had 2 Ge at 2.36 Å, and lies 0.8 Å off the site.", "The search stops at a charge of −2, though the defect may have room for more electrons. So a level may be missing where the Fermi level is high.", "In the study in r²SCAN, the last two electrons at a charge of −2 leave the spin as it was, and this O's bonds about as long. So they may be a pair that the perfect crystal would trap too, which wasn't calculated, and that charge may not be the defect's own."]}, "run_times": ["HSE06 single point, with a search for lower states, in our DFT code, 2 runs (48 atoms): 1,141 to 1,280 s each on 8 vCPUs (Intel Xeon).", "HSE06 relaxation, with a search for lower states, in our DFT code, 6 runs (48 atoms): 258 to 6,567 s each on 8 vCPUs (AMD EPYC, Intel Xeon).", "HSE06 band edges of the host in our DFT code, 2 runs (6 atoms): 30 to 36 s each on 16 vCPUs (AMD EPYC).", "HSE06 relaxation of the host's own cell in our DFT code (6 atoms): 11 s on 8 vCPUs (AMD EPYC).", "DD-RSH-CAM single point, with a search for lower states, in our DFT code, 2 runs (48 atoms): 619 to 621 s each on 8 vCPUs (AMD EPYC).", "DD-RSH-CAM relaxation, with a search for lower states, in our DFT code, 6 runs (48 atoms): 539 to 7,914 s each on 8 vCPUs (AMD EPYC, Intel Xeon).", "DD-RSH-CAM band edges of the host in our DFT code, 2 runs (6 atoms): 42 to 52 s each on 16 vCPUs (AMD EPYC, Intel Xeon).", "DD-RSH-CAM relaxation of the host's own cell in our DFT code (6 atoms): 17 s on 8 vCPUs (AMD EPYC).", "HSE06 single point of a reference in our DFT code, 2 runs (2 to 3 atoms): 10 to 26 s each on 8 vCPUs (AMD EPYC).", "r²SCAN+rVV10 single point, with a search for lower states, in our DFT code, 3 runs (48 atoms): 79 to 177 s each on 8 vCPUs (AMD EPYC, Intel Xeon).", "r²SCAN+rVV10 single point of a reference in our DFT code, 2 runs (2 to 3 atoms): 4 to 19 s each on 8 vCPUs (AMD EPYC)."]}